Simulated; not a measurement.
{"formula": "LaY2SnN", "space_group": "P4/mmm", "property": "Bader charges", "method": {"name": "r²SCAN, with Bader's analysis of the density", "program": "our DFT code", "known_error": "In our tests on over 100 crystals, our DFT code's and VASP's mean charges of an element differed by 0.01 e in the median, and by about 0.3 e at most, in perchlorates, where our DFT code's match a calculation with all the electrons."}, "notes": ["A Bader charge is not an oxidation state: in a salt it's usually smaller, and in an alloy it also counts how the atoms share the space.", "Our own script averages the atoms' charges, and gives any maximum of the density on a bond between two like atoms of a non-metal or metalloid to those atoms.", "Electrons between the atoms, as in an electride, count as an atom's unless the density has a maximum there.", "The values leave out spin–orbit coupling."], "structure": {"cell": {"a": 4.838, "c": 5.067}, "sites": [["La", "1a", 0, 0, 0], ["Y", "2e", 0, 0.5, 0.5], ["Sn", "1c", 0.5, 0.5, 0], ["N", "1b", 0, 0, 0.5]], "relaxed_in": "r²SCAN", "starting_structure": "a calculated one from the Alexandria database"}, "values": {"mean_charges_e": {"La": 1.25, "Y": 1.49, "Sn": -2.21, "N": -2.02}, "mean_basin_volumes_Å3": {"La": 23.2, "Y": 17.8, "Sn": 44.0, "N": 15.7}}, "ground_state": {"method": "r²SCAN", "program": "our DFT code", "energy_above_hull_meV_per_atom": 107, "magnetic_order": "none"}, "run_times": {"this_property": ["Our DFT code, r²SCAN single point with Bader charges (5 atoms, 700 k-points): 11 s on 4 vCPUs (AMD EPYC)."]}}